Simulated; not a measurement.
{"formula": "Sc4Zn3Ge", "space_group": "R-3m", "property": "Bader charges", "method": {"name": "r²SCAN, with Bader's analysis of the density", "program": "our DFT code", "known_error": "In our tests on over 100 crystals, our DFT code's and VASP's mean charges of an element differed by 0.01 e in the median, and by about 0.3 e at most, in perchlorates, where our DFT code's match a calculation with all the electrons."}, "notes": ["A Bader charge is not an oxidation state: in a salt it's usually smaller, and in an alloy it also counts how the atoms share the space.", "Our own script averages the atoms' charges, and gives any maximum of the density on a bond between two like atoms of a non-metal or metalloid to those atoms.", "Electrons between the atoms, as in an electride, count as an atom's unless the density has a maximum there."], "structure": {"cell": {"a": 4.695, "c": 23.116}, "sites": [["Sc", "6c", 0, 0, 0.1257], ["Sc", "6c", 0, 0, 0.3765], ["Zn", "3a", 0, 0, 0], ["Zn", "6c", 0, 0, 0.2569], ["Ge", "3b", 0, 0, 0.5]], "relaxed_in": "r²SCAN", "starting_structure": "a calculated one from the Alexandria database"}, "values": {"mean_charges_e": {"Sc": 1.42, "Zn": -1.25, "Ge": -1.92}, "mean_basin_volumes_Å3": {"Sc": 12.2, "Zn": 23.2, "Ge": 28.8}}, "ground_state": {"method": "r²SCAN", "program": "our DFT code", "energy_above_hull_meV_per_atom": 67, "magnetic_order": "none"}, "run_times": {"this_property": ["Our DFT code, r²SCAN single point with Bader charges (8 atoms, 784 k-points): 23 s on 4 vCPUs (AMD EPYC)."]}}